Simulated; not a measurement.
{"formula": "ThMn12", "space_group": "I-4m2", "property": "altermagnetism and spin splitting", "method": {"name": "r²SCAN", "program": "dft", "known_error": "Its classing of a given order agreed with a second analysis for all 137 antiferromagnets in our tests, so it is as sure as the calculated order and structure."}, "notes": ["These values belong to the calculated collinear order, which may well not be the real one, and another order would have others.", "The values leave out spin–orbit coupling.", "The remaining notes are on the crystal's structure and ground state.", "A non-collinear magnetic order, of which none was calculated, may be lower.", "r²SCAN can give a metal moments that are too large, or that the real one lacks, and can choose the wrong order.", "r²SCAN's large moments on Mn made several metals' volumes over 5% too large in our tests."], "caution": "The crystal's structure or ground state is in some doubt; see the notes after the results.", "values": {"is_altermagnet": false, "largest_spin_moment_within_a_sphere_μB": 3.8, "best_other_order_less_best_altermagnet_meV_per_magnetic_atom": -14}, "structure": {"cell": {"a": 9.111, "c": 5.092}, "sites": [["Th", "2a", 0, 0, 0], ["Mn", "8h", 0.2464, 0.7464, 0.25], ["Mn", "8i", 0.2298, 0, 0.529], ["Mn", "8i", 0.3528, 0, 0.0407]], "relaxed_in": "r²SCAN", "starting_structure": "a calculated one from the Materials Project"}, "ground_state": {"method": "r²SCAN", "program": "dft", "energy_above_hull_meV_per_atom": 19, "magnetic_order": "antiferromagnetic", "kind_of_order_is_decided_in_this_method": false}, "notes_on_the_results": {"notes": ["In the calculated order, spins are opposed in all of the Mn1–Mn2 pairs at 2.52 Å and in all of the Mn1–Mn1 pairs at 2.55 Å. An element's sites are numbered as they come in the structure. The real crystal's pattern can be another.", "It isn't an altermagnet, since a translation takes one spin's atoms to the other's, which makes the two spins' bands the same at every k-point. Of the orders that were searched, the best altermagnet lies 14 meV per Mn higher.", "The remaining notes are on the crystal's structure and ground state.", "The crystal's relaxation began in space group I4/mmm with 13 atoms in the primitive cell, and didn't keep that symmetry.", "The magnetic order is undecided, since the lowest states are too close to rank with confidence.", "Against the structure on which the magnetic orders were first compared, the lowest one's relaxation strains the crystal by up to 1.4% and shifts atoms by up to 0.21 Å."]}}